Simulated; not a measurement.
{"film": "hydrogenated amorphous silicon nitride (SiN:H) with 20% H", "gas": "NH₃", "method": "Plane-wave PAW DFT in VASP 6.6.1, at Γ, in fixed periodic cells with one neutral molecule or atom of the gas. The learned potential PET-MAD-S 1.6, with D3, proposed the sites and paths, and chose the optimiser's steps. Any structure here was then relaxed on r²SCAN+rVV10's own forces, with a cutoff of 400 eV and VASP's standard PAW datasets for most non-metals. Those settings also gave the vibrations, and leave multiple bonds such as N₂'s about 1% too long. Energies are single points at those structures, with more accurate datasets and a cutoff of 600 eV, in r²SCAN+rVV10, rev-vdW-DF2, PBE0-D3(BJ) and r²SCAN. The last lacks long-range dispersion, and any of them may prefer another site or path than the first's. Spin is assumed to be absent. Energies have no zero-point or thermal term, unless they say so.", "cells": "The film is modelled by 5 periodic cells, with no surface, which were chosen from 12 for a low energy and a wide gap. Each was built from chosen groups, with no dangling bond, by Wooten, Winer and Weaire's bond switching on our own rough springs, at a chosen 2.5 g/cm³, so its chemistry is assumed, and a deposited film has more defects. The learned potential PET-MAD-S 1.6 then relaxed each, with or without a brief anneal, and kept whichever of 40 or more local disturbances lowered it, and r²SCAN+rVV10 relaxed it to zero stress. Relaxing them left one twofold N, in the fourth. This case tried 5 of them, with their atoms relaxed again in VASP.", "check_against_measurements": "This case has no verdict of its own. r²SCAN+rVV10's medians, with zero-point energy, were compared with measurements by marks that were set beforehand. Plain, melt-quenched amorphous SiO₂ passes, against silica glass. For He, Ne, H₂, O₂, Ar and N₂ the barriers to diffusion are off by 0.11 eV (14%) on average, and the permeabilities, at 200 to 1,000 °C, by a factor of 5. With Kr too, the permeabilities' activation energies are off by 0.16 eV (19%). Ar's barriers are too high, and O₂'s and N₂'s too low. SiO₂ of ordinary density that was built by bond switching is too open: its permeabilities are about 30 times too high, and their activation energies just miss their mark of 25%. A looser set of four barriers to diffusion, whose real films may differ from these cells, is off by 44%, and misses its mark of 35%. He's in amorphous ZrSiO₄ is within 1%, and water's is too low by under 10% in SiO₂ and by about a quarter in porous SiCOH, but H₂'s in hydrogenated carbon is six times too high. Against membranes that probably have pores or defects, with no mark, the activation energies of He and H₂ in SiC:H are six to eight times too high, and in the most methylated SiCOH, He's is about 20% too high and CO₂'s a third of the measured one. So a deposited film may pass a gas far more easily than these cells do.", "known_errors": "These are of the barrier to permeation in r²SCAN+rVV10, with percentages of the values' mean size. A case's cells scatter by 0.42 eV (37%) on average, as a standard deviation, so a median of five is itself rough. In cells of 22 films, nearly all of light elements, eight k-points or single points in a second code (our DFT code) each moved it by under 0.01 eV (under 1%) on average. Relaxing at the final settings moved it by 0.02 eV (1%), mostly through one cell that fell by a fifth. In the learned potential, eight copies of the cell with one molecule lowered it by 0.04 eV (3%) on average, and by up to 0.12 eV, in the 20 that converged. A harder search from another seed gave the same value, to 0.03 eV, in 24 of 28 cells, a lower one in two, a higher one in one, and no path in one. ", "film_alone": {"atoms_in_a_cell": {"Si": 44, "N": 62, "H": 26}, "density_g_per_cm3": 2.52, "median_gap_at_Γ_eV": {"r²SCAN+rVV10": 4.0, "rev-vdW-DF2": 3.49, "PBE0-D3(BJ)": 5.73, "r²SCAN": 4.16}}, "definitions": "A cell's path is the lowest that was found on which the gas can go on without end, in any one direction, through the periodic film. A window is a narrow place between two voids, and a top is a maximum of the energy along a path. The barrier to permeation is the highest top's energy minus the free gas's, and is negative where the whole path lies below that. The barrier to diffusion is that top's energy minus the cell's lowest site's, for a gas that has come to equilibrium among the sites. The gas has to stay whole, with no new covalent bond, though it may bind to a metal's ion, and H₂O, NH₃, HF and H₂ to any cation. Nothing here includes pinholes, cracks, grain boundaries, pores wider than a cell or transport after a reaction, any of which can carry far more in a real film. The potential searched the windows, dropping any hop in which the gas reacts, and it alone shows that a path joins up. DFT converged those of its tops that could be the highest, and their rivals, and then relaxed to both sides of the highest. A ring is a loop of the film's bonds at that top. The gas is followed in straight lines from the top to the minima on both sides, and may cross the smallest ring well before or after the top, which counts only if that ring is still whole. A larger ring is also named if one was found around the gas at the top. A top's lowest vibration is taken for the one along the path, and is left out. The gas's vibrations are harmonic, with the film held. One whose force constant is negative or under 0.05 eV/Å² is listed as soft, and is raised to that wherever it's used. The film's strain energy is that of its atoms as they stand, with the gas taken away, minus the relaxed film's. Two of the film's atoms count as bonded up to 0.33 Å beyond their covalent radii's sum, but not a metal to a metal, Si or Ge, nor two cations that only share an edge. A bond is listed as broken or made only if their distance also changes by more than 0.5 Å.", "cells_with_a_value": 5, "doubts": ["Some of these results are doubtful; see the notes after them."], "median_barrier_to_permeation_eV": {"r²SCAN+rVV10": 1.74, "rev-vdW-DF2": 1.77, "PBE0-D3(BJ)": 1.57, "r²SCAN": 2.02}, "methods_with_dispersion_agree_on_that": {"on_the_sign": true, "spread_eV": 0.2, "as_a_percent_of_r²SCAN+rVV10's": 11}, "median_barrier_to_diffusion_eV": {"r²SCAN+rVV10": 2.58, "rev-vdW-DF2": 2.49, "PBE0-D3(BJ)": 2.58, "r²SCAN": 2.58}, "r²SCAN+rVV10's_medians_with_the_gas's_zero-point_energy_eV": {"permeation": 1.88, "diffusion": 2.55}, "rough_permeability": {"about": "By transition-state theory at each cell's highest top alone: (kT/h) × (q_top/q_gas) × exp(−E/kT) × L²/(3V) ÷ RT. E is the barrier to permeation with no zero-point energy, L the path's repeat and V the cell's volume. q_top is the partition function of the gas's vibrations there, less the lowest, and q_gas the free ideal gas's in a unit volume, both from the bottoms of their wells. Every method takes r²SCAN+rVV10's vibrations. For a dilute gas, the flux through a film is this times the difference in pressure, divided by the thickness. It leaves out other paths and tops, tunnelling, the film's own motion and any change in the film on heating. It's therefore uncertain by a power of ten at best, and by many where the barrier is high, the film is cold or the cells differ. At 25 °C the median cell's lowest site would be half full at about 1e0 Pa, above which the gas isn't dilute and this may not hold.", "median_log10_of_mol_per_m_s_Pa": {"25 °C": {"r²SCAN+rVV10": -47.4, "rev-vdW-DF2": -48.0, "PBE0-D3(BJ)": -44.6, "r²SCAN": -52.1}, "200 °C": {"r²SCAN+rVV10": -36.0, "rev-vdW-DF2": -36.4, "PBE0-D3(BJ)": -34.2, "r²SCAN": -39.0}, "400 °C": {"r²SCAN+rVV10": -30.2, "rev-vdW-DF2": -30.5, "PBE0-D3(BJ)": -29.0, "r²SCAN": -32.3}}, "r²SCAN+rVV10's_in_each_cell": {"25 °C": [-47.4, -61.6, -47.9, -45.0, -33.6], "200 °C": [-36.0, -44.7, -36.3, -34.3, -27.1], "400 °C": [-30.2, -36.1, -30.4, -28.9, -23.7]}}, "by_cell": {"cell 1": {"search": "The potential tried 71 windows and relaxed 61 hops among 69 sites, in 50,661 force calls. The path repeats after 11.0 Å. DFT was run at 1 of its 11 tops, and at 6 of rival paths.", "highest_top": {"energy_above_the_free_gas_eV": {"r²SCAN+rVV10": 1.74, "rev-vdW-DF2": 1.81, "PBE0-D3(BJ)": 1.57, "r²SCAN": 2.02}, "r²SCAN+rVV10": {"it_is": "a converged saddle", "zero-point_energy_above_the_free_gas's_eV": 0.14, "gas's_wavenumbers_per_cm": [380, 480, 570, 770, 880, 1350, 1570, 1650, 2650, 3390, 3490], "gas's_bonds_Å": [1.022, 1.023, 1.061], "nearest_contacts_Å": "H···N 1.48, H···H 1.69, N···Si 1.91, H···H 1.93, H···H 1.97, N···H 2.19", "gas's_Bader_charge": -0.07, "from_its_centre_to_the_untouched_film's_nearest_atom_Å": 1.26, "film's_largest_move_Å": "H 1.62", "film's_strain_energy_eV": 2.09, "film's_bonds_changed": "none", "gas's_atoms_from_its_centre_Å": "N -0.07 0.00 -0.03; H 0.14 0.91 0.38; H 0.06 -0.71 0.70; H 0.74 -0.14 -0.70", "film's_atoms_within_4_Å_of_that_centre": "Si -1.80 0.05 -0.84; H -1.09 1.14 -1.59; H -0.52 0.70 2.23; N 2.11 -0.24 -1.25; N -2.23 -0.82 0.73; H -0.14 -1.41 2.23; H 2.26 0.74 -1.48; Si -1.93 0.38 2.05; N -1.97 -1.13 -2.12; H 2.37 0.55 2.00; H -1.48 2.81 -0.58; N 1.79 0.47 2.84; Si 0.82 -0.87 3.22; Si 3.31 -0.89 -0.20; N -2.59 1.87 1.43; N 2.70 -2.26 0.64; Si 2.07 -1.12 -2.73; N -3.43 0.93 -0.95; N 0.63 -0.63 -3.64; Si -1.01 -1.25 -3.53; H -1.48 -3.64 -0.55; N 3.88 0.36 0.81"}}, "barrier_to_diffusion_eV": {"r²SCAN+rVV10": 2.92, "rev-vdW-DF2": 2.88, "PBE0-D3(BJ)": 2.75, "r²SCAN": 2.88}, "the_step_across_that_top_in_r²SCAN+rVV10": {"gas's_move_Å": 4.3, "film's_largest_move_Å": 0.9, "smallest_ring_found_that_the_gas_passes_through": "Si₈N₈", "top_above_the_minima_on_its_two_sides,_at_the_relaxations'_settings_eV": [1.37, 1.98]}}, "cell 2": {"search": "The potential tried 72 windows and relaxed 114 hops among 92 sites, in 66,298 force calls. The path repeats after 15.5 Å. DFT was run at 1 of its 14 tops, and at 2 of rival paths.", "highest_top": {"energy_above_the_free_gas_eV": {"r²SCAN+rVV10": 2.59, "rev-vdW-DF2": 2.68, "PBE0-D3(BJ)": 2.4, "r²SCAN": 2.88}, "r²SCAN+rVV10": {"it_is": "a converged saddle", "zero-point_energy_above_the_free_gas's_eV": 0.15, "gas's_wavenumbers_per_cm": [290, 330, 480, 580, 750, 1180, 1600, 1680, 3410, 3530, 3620], "gas's_bonds_Å": [1.008, 1.018, 1.02], "nearest_contacts_Å": "H···H 1.67, H···H 1.77, H···N 1.93, H···H 1.94, H···H 2.01, H···N 2.03", "gas's_Bader_charge": -0.01, "from_its_centre_to_the_untouched_film's_nearest_atom_Å": 1.45, "film's_largest_move_Å": "H 1.26", "film's_strain_energy_eV": 1.62, "part_of_that_which_stays_once_the_film_is_relaxed_without_the_gas_eV": 0.22, "film's_bonds_changed": {"made": {"Si–N": 1}}, "gas's_atoms_from_its_centre_Å": "N 0.00 0.06 0.02; H 0.18 0.02 -0.98; H 0.67 -0.52 0.53; H -0.89 -0.39 0.17", "film's_atoms_within_4_Å_of_that_centre": "H -0.37 -1.82 -0.53; H 1.68 0.93 0.41; N 1.54 1.72 1.01; N -1.16 -2.28 -0.08; N -2.18 0.25 -1.44; H -2.63 -0.22 -0.66; N -0.33 2.62 -0.93; Si -1.90 1.87 -0.99; Si 0.28 2.81 0.63; N 1.12 -2.27 1.46; H 0.98 0.54 -2.75; N -0.79 0.19 2.86; N -2.54 1.70 0.71; H 0.06 0.71 3.12; Si -1.75 1.53 2.25; Si -0.52 -2.91 1.41; N 0.33 1.25 -3.09; N -0.66 2.92 2.13; Si 2.03 -3.11 0.22; Si 2.35 1.54 2.48; N 2.92 -0.10 2.40; Si 0.54 2.83 -2.47; H 1.10 -3.56 -0.85; N 3.13 -2.12 -0.66; Si -2.52 -0.52 -2.90; Si 2.21 -1.69 2.74; Si -2.08 -3.04 -1.31; N 3.50 1.86 -0.55"}}, "barrier_to_diffusion_eV": {"r²SCAN+rVV10": 3.21, "rev-vdW-DF2": 3.22, "PBE0-D3(BJ)": 3.02, "r²SCAN": 3.21}, "the_step_across_that_top_in_r²SCAN+rVV10": {"gas's_move_Å": 4.4, "film's_largest_move_Å": 2.9, "smallest_ring_found_that_the_gas_passes_through": "Si₇N₇", "top_above_the_minima_on_its_two_sides,_at_the_relaxations'_settings_eV": [2.85, 1.55]}}, "cell 3": {"search": "The potential tried 70 windows and relaxed 66 hops among 66 sites, in 49,973 force calls. The path repeats after 11.1 Å. DFT was run at 1 of its 6 tops, and at 3 of rival paths.", "highest_top": {"energy_above_the_free_gas_eV": {"r²SCAN+rVV10": 1.76, "rev-vdW-DF2": 1.77, "PBE0-D3(BJ)": 1.58, "r²SCAN": 2.07}, "r²SCAN+rVV10": {"it_is": "a converged saddle", "zero-point_energy_above_the_free_gas's_eV": 0.14, "gas's_wavenumbers_per_cm": [370, 500, 650, 730, 820, 1360, 1630, 1670, 2850, 3210, 3480], "gas's_bonds_Å": [1.019, 1.035, 1.048], "nearest_contacts_Å": "H···N 1.49, H···H 1.89, H···N 2.07, H···N 2.10, H···Si 2.10, N···Si 2.22", "gas's_Bader_charge": -0.07, "from_its_centre_to_the_untouched_film's_nearest_atom_Å": 2.03, "film's_largest_move_Å": "H 0.53", "film's_strain_energy_eV": 1.19, "film's_bonds_changed": "none", "gas's_atoms_from_its_centre_Å": "N -0.01 -0.05 -0.06; H 0.34 -0.42 0.85; H 0.58 0.73 -0.32; H -0.84 0.45 0.32", "film's_atoms_within_4_Å_of_that_centre": "Si 1.13 -1.69 -1.05; N 2.34 -0.39 -0.56; N -1.85 1.03 1.25; Si -1.17 -0.10 -2.29; H -1.46 0.63 2.10; N 0.40 -0.92 -2.51; Si 2.48 0.36 1.03; N -0.23 -2.75 -0.50; N -2.30 0.90 -1.34; N -2.47 -1.37 0.65; Si -2.92 0.21 0.15; N 1.77 -0.58 2.34; N 1.96 2.09 1.08; Si -1.96 -2.41 -0.63; H -0.97 -1.31 2.82; N -2.20 -1.52 -2.04; H 0.07 -3.45 0.18; H 0.71 1.97 -2.82; H 2.15 -1.53 2.37; Si -2.07 2.67 1.37; Si 3.14 0.46 -1.83; Si 0.84 2.76 2.27; Si -2.37 -1.54 2.35; N 0.53 1.44 3.37; N -0.62 3.53 1.62; N 2.44 -2.94 -1.04; N 2.88 2.18 -1.69"}}, "barrier_to_diffusion_eV": {"r²SCAN+rVV10": 2.58, "rev-vdW-DF2": 2.45, "PBE0-D3(BJ)": 2.58, "r²SCAN": 2.58}, "the_step_across_that_top_in_r²SCAN+rVV10": {"gas's_move_Å": 3.0, "film's_largest_move_Å": 0.9, "smallest_ring_found_that_the_gas_passes_through": "Si₆N₆", "top_above_the_minima_on_its_two_sides,_at_the_relaxations'_settings_eV": [2.59, 0.8]}}, "cell 4": {"search": "The potential tried 71 windows and relaxed 31 hops among 51 sites, in 28,787 force calls. The path repeats after 15.7 Å. DFT was run at 4 of its 9 tops, and at 5 of rival paths. It found a dip beside the highest, and so searched on beyond that.", "highest_top": {"energy_above_the_free_gas_eV": {"r²SCAN+rVV10": 1.59, "rev-vdW-DF2": 1.68, "PBE0-D3(BJ)": 1.38, "r²SCAN": 1.88}, "r²SCAN+rVV10": {"it_is": "a converged saddle", "zero-point_energy_above_the_free_gas's_eV": 0.17, "gas's_wavenumbers_per_cm": [270, 500, 600, 820, 940, 1430, 1510, 1640, 3120, 3370, 3440], "gas's_bonds_Å": [1.018, 1.029, 1.036], "nearest_contacts_Å": "H···N 1.76, N···Si 1.83, H···N 2.02, H···H 2.06, H···H 2.11, H···N 2.12", "gas's_Bader_charge": -0.07, "from_its_centre_to_the_untouched_film's_nearest_atom_Å": 0.63, "film's_largest_move_Å": "H 1.56", "film's_strain_energy_eV": 2.65, "film's_bonds_changed": "none", "gas's_atoms_from_its_centre_Å": "N 0.07 -0.03 -0.01; H 0.02 0.62 0.80; H -0.25 0.52 -0.81; H -0.69 -0.71 0.15", "film's_atoms_within_4_Å_of_that_centre": "Si 1.60 -1.03 -0.08; H 1.26 -0.88 1.48; N -0.90 1.45 2.05; H 1.10 2.05 -1.34; N -1.13 -0.30 -2.43; N 1.71 -0.87 -1.93; N -2.84 0.19 -0.06; Si 0.55 0.16 -2.81; N 0.64 1.83 -2.22; Si -2.41 0.50 1.69; H -1.23 -1.32 -2.41; N 1.45 -2.73 0.18; Si -2.51 0.55 -1.80; N 3.17 -0.44 0.35; N -2.06 -1.03 2.37; H -1.51 2.95 -0.55; Si 0.50 0.98 3.17; N 2.16 0.99 2.51; N -0.85 3.51 0.02; N -2.13 2.25 -1.93; Si -1.01 3.19 1.67; Si 3.07 -0.52 2.09; Si -0.81 -1.82 3.27; N -0.05 -3.10 2.35; H 3.10 1.48 -1.87"}}, "barrier_to_diffusion_eV": {"r²SCAN+rVV10": 2.41, "rev-vdW-DF2": 2.49, "PBE0-D3(BJ)": 2.21, "r²SCAN": 2.45}, "the_step_across_that_top_in_r²SCAN+rVV10": {"gas's_move_Å": 2.3, "film's_largest_move_Å": 1.2, "smallest_ring_found_that_the_gas_passes_through": "Si₆N₆", "top_above_the_minima_on_its_two_sides,_at_the_relaxations'_settings_eV": [0.05, 1.36]}}, "cell 5": {"search": "The potential tried 71 windows and relaxed 46 hops among 40 sites, in 32,451 force calls. The path repeats after 11.3 Å. DFT was run at 1 of its 6 tops, and at 4 of rival paths.", "highest_top": {"energy_above_the_free_gas_eV": {"r²SCAN+rVV10": 0.94, "rev-vdW-DF2": 1.15, "PBE0-D3(BJ)": 0.81, "r²SCAN": 1.19}, "r²SCAN+rVV10": {"it_is": "a converged saddle", "zero-point_energy_above_the_free_gas's_eV": 0.13, "gas's_wavenumbers_per_cm": [280, 360, 400, 420, 630, 1190, 1640, 1650, 3430, 3530, 3560], "gas's_bonds_Å": [1.017, 1.018, 1.02], "nearest_contacts_Å": "N···H 1.66, H···H 1.88, H···H 1.95, H···H 2.12, H···N 2.29, H···H 2.37", "gas's_Bader_charge": 0.03, "from_its_centre_to_the_untouched_film's_nearest_atom_Å": 1.7, "film's_largest_move_Å": "H 0.91", "film's_strain_energy_eV": 0.59, "film's_bonds_changed": "none", "gas's_atoms_from_its_centre_Å": "N 0.07 -0.02 -0.01; H 0.02 0.69 0.71; H -0.37 0.35 -0.85; H -0.58 -0.75 0.30", "film's_atoms_within_4_Å_of_that_centre": "H 1.32 -1.04 0.34; H -1.87 1.05 0.40; H 1.56 1.76 0.83; H -1.28 -1.78 -1.42; N 2.05 -1.36 1.02; N -0.35 -1.93 -1.82; H 0.46 2.60 -0.62; N -0.11 2.92 0.17; Si -1.68 2.39 -0.16; N 2.25 1.43 1.50; Si 3.07 -0.03 1.19; H 1.47 1.62 -2.48; N -1.92 2.22 -1.90; H 2.68 2.13 -0.87; Si -0.18 -1.18 -3.43; H -2.74 -2.24 0.92; Si 0.28 -3.46 -1.19; N 0.98 2.43 -2.85; Si 2.02 -3.00 1.43; H -3.20 0.70 2.17; N -0.91 0.45 -3.82; H 1.27 -1.01 -3.65"}}, "barrier_to_diffusion_eV": {"r²SCAN+rVV10": 1.71, "rev-vdW-DF2": 1.88, "PBE0-D3(BJ)": 1.6, "r²SCAN": 1.71}, "the_step_across_that_top_in_r²SCAN+rVV10": {"gas's_move_Å": 4.8, "film's_largest_move_Å": 0.4, "smallest_ring_found_that_the_gas_passes_through": "Si₉N₉", "top_above_the_minima_on_its_two_sides,_at_the_relaxations'_settings_eV": [1.72, 0.5]}}}, "notes_on_the_results": {"doubts": ["The gas broke up or bonded to the film in 72 of the learned potential's 1032 relaxations to a site. Those runs are left out. Many starts force it into tight places, so that share isn't a likelihood. Such a reaction could hold it more tightly, or carry it through in another form. A path also has to go round any hop in which it reacts, which can make the barrier far higher.", "The search in cell 2 stopped at its limit, so a lower path is more likely to have been missed there.", "At cell 2's lowest site, the film has settled 0.09 eV below its first form, even with the gas taken out, so that energy counts from the settled film.", "The search in cell 3 stopped at its limit, so a lower path is more likely to have been missed there."]}, "run_times": ["r²SCAN+rVV10 relaxation and vibrations of the free gas, in VASP (4 atoms): 650 s on 16 vCPUs (Intel Xeon).", "single points in r²SCAN+rVV10, then rev-vdW-DF2, then r²SCAN, then PBE0-D3(BJ), in VASP, 17 runs (4 to 136 atoms): 165 to 2,034 s each on 16 vCPUs (AMD EPYC, Intel Xeon).", "r²SCAN+rVV10 relaxation of the film alone, in VASP, 9 runs (132 atoms): 137 to 550 s each on 16 vCPUs (AMD EPYC, Intel Xeon).", "the search for sites and paths with the learned potential PET-MAD-S 1.6, 5 runs (136 atoms): 5,393 to 11,432 s each on 16 vCPUs (AMD EPYC).", "r²SCAN+rVV10 relaxation of the gas at a site, in VASP, 15 runs (136 atoms): 171 to 473 s each on 16 vCPUs (AMD EPYC, Intel Xeon).", "r²SCAN+rVV10 search for the saddle at a top, in VASP, 29 runs (136 atoms): 297 to 752 s each on 16 vCPUs (AMD EPYC, Intel Xeon).", "r²SCAN+rVV10 relaxations from both sides of the highest top, in VASP, 5 runs (136 atoms): 1,214 to 2,501 s each on 16 vCPUs (AMD EPYC, Intel Xeon).", "single points in r²SCAN+rVV10, in VASP, 10 runs (132 atoms): 206 to 437 s each on 16 vCPUs (AMD EPYC, Intel Xeon).", "r²SCAN+rVV10 vibrations of the gas in the held film, in VASP, 10 runs (136 atoms): 958 to 1,428 s each on 16 vCPUs (AMD EPYC, Intel Xeon)."]}